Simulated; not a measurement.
{"formula": "MgHgZn2S4", "space_group": "I-42m", "property": "point defect", "of": {"defect": "Zn on Mg's site"}, "method": {"name": "r²SCAN supercell at one k-point, searched from several starting structures in PBEsol, corrected for its size, and set against HSE06's band edges", "program": "VASP 6.6.1, with our DFT code for the band edges and the permittivity, and pydefect 0.10.1 for the correction"}, "notes": ["The remaining notes are on the crystal's structure and ground state.", "The gap in r²SCAN is typically 20 to 30% too narrow, by our tests."], "caution": "Some of these results are doubtful; see the notes after them.", "values": {"host_band_gap_eV": 2.68, "stable_charges": [2, 0], "further_charges_may_be_stable": true, "transition_levels": [{"charges": "+2/0", "above_valence_band_eV": 0.07, "below_conduction_band_eV": 2.61}], "formation_energy_with_fermi_level_at_valence_band_top_eV": {"+2": -0.18, "0": -0.04}, "formation_energy_with_fermi_level_in_mid_gap_eV": -0.04, "growth_for_these_energies": {"favours_the_defect": "most", "chemical_potentials_from_elements_at_0_K_eV": {"Zn": -1.48, "Mg": -2.87}, "in_equilibrium_with": ["the phases into which the crystal would decompose, in its place", "solid MgS from the Materials Project", "solid ZnS from the Materials Project"]}}, "structure": {"cell": {"a": 5.544, "c": 11.337}, "sites": [["Mg", "2a", 0, 0, 0], ["Hg", "2b", 0, 0, 0.5], ["Zn", "4d", 0, 0.5, 0.25], ["S", "8i", 0.2406, 0.2406, 0.1358]], "relaxed_in": "r²SCAN", "starting_structure": "a calculated one from the Alexandria database"}, "ground_state": {"method": "r²SCAN", "program": "our DFT code", "energy_above_hull_meV_per_atom": 31, "magnetic_order": "none"}, "notes_on_the_results": {"notes": ["Charges from +2 to −2 were calculated, in a supercell of 48 atoms whose images lie 10.4 Å apart. There, at one mean-value k-point, away from Γ, VASP relaxed 16 defect structures with PBEsol, and then, with r²SCAN, the best at each charge that the defect held. A relaxation stops, often at its first step in the second functional, once it is predicted to gain under 4 meV more in the first or 8 meV in the second, and that gain is counted. One that runs out of steps may have up to 50 meV left. The size correction (after Kumagai and Oba) uses a static permittivity of 9.9.", "Aligned by the mean electrostatic potential, HSE06's valence-band top lies 0.42 eV below r²SCAN's, and its conduction-band bottom 0.19 eV above r²SCAN's, whose gap is 2.07 eV with the supercell's settings. These values leave out spin–orbit coupling, which hardly changes the ground state's gap. Unless it is said below, a deep level stays put while those edges move, so its depth changes by that edge's shift.", "The level (+2/0) takes more than one electron at once, and there the charge +1 lies at most 0.07 eV higher (which is what a free hole adds to the charge of 0), so the size of any negative U isn't known.", "At a charge of 0, it has 4 S at 2.34 Å, where Mg had 4 S at 2.44 Å. At a charge of +2, it has 4 S at 2.24 to 2.46 Å, where Mg had 4 S at 2.44 Å, and lies 0.5 Å off the site, and 2 S atoms have moved 0.8 Å off their sites, and two S have formed a bond of 2.14 Å.", "These energies put the crystal 31 meV per atom above its competing phases of other formulas, so it is taken as level with them, which narrows the chemical potentials' range or fixes them.", "That near the valence-band top, and at so high a charge, (+2/0) may not lie in the gap at all, given the error of the correction for the cell's size.", "With the Fermi level less than 0.09 eV above the valence-band top its energy is below zero, so it would form until it had pushed the Fermi level back. When neutral it costs about nothing, so it mixes freely with the host.", "The level (+2/0) lies inside r²SCAN's own valence band, and would leave the gap if it moved with that edge to HSE06's. An electron that might trap itself beside it wasn't sought. This Zn has no valence electron left to give once the defect's charge is 0, so at +2 the further holes are on the host's atoms. Only the nearest neighbours are listed, so longer bonds may be left out. HSE06 often makes so wide a gap too narrow, by a few tenths of an eV or, in the widest, by over 2 eV, so levels may lie further from one edge or both than is given, and one just inside the true gap may be missed. The edges' error also passes into the formation energies of charged states, and of those with a shallow or localised carrier."], "on_the_method": {"known_error": "This sort of defect wasn't checked systematically, but donors' levels deeper than 0.1 eV were 0.4 eV from measured ones on average, and anion vacancies' 0.6 eV; formation energies were 0.5 eV off for Schottky and Frenkel pairs, nearly all in halides, and a like calculation of neutral oxygen vacancies was 0.8 eV off."}}, "run_times": {"this_property": ["Our DFT code, r²SCAN single point (8 atoms, 75 k-points): 6 s on 4 vCPUs (AMD EPYC).", "Our DFT code, HSE06 single point (8 atoms, 75 k-points): 24 s on 16 vCPUs (AMD EPYC).", "Our DFT code, r²SCAN single point with band energies (8 atoms, 147 k-points, bands at 4 k-points): 8 s on 4 vCPUs (AMD EPYC).", "Our DFT code, r²SCAN DFPT Γ-point phonons, permittivity and Born charges with their ground state (8 atoms, 5×5×5 k-mesh, further k-points of its own for the field's response): 35 s on 16 vCPUs (AMD EPYC).", "pydefect, finite-size charge corrections, 16 runs: 2 to 4 s each on 4 vCPUs (AMD EPYC), summing to 46 s.", "Its runs, timed or not, include those on the perfect crystal, and any on an element, but not those behind its hull of competing phases."]}}